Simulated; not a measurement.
{"formula": "Cs2GeI2Cl4", "space_group": "I4/mmm", "property": "band gap", "method": {"name": "HSE06, without phonons or spin–orbit coupling, but for the values that name the coupling", "program": "dft", "known_error": "In our tests on 31 oxides and halides of Zn, Cd, Ga, In, Ge, Sn or Sb, HSE06's gap was nearly always narrower than the measured one, by 0.55 eV on average."}, "notes": ["The change that spin–orbit coupling makes to the gap is from HSE06 made self-consistent with it."], "structure": {"cell": {"a": 7.885, "c": 9.511}, "sites": [["Cs", "4d", 0, 0.5, 0.25], ["Ge", "2a", 0, 0, 0], ["I", "4e", 0, 0, 0.2853], ["Cl", "8h", 0.2094, 0.2094, 0]], "relaxed_in": "r²SCAN+rVV10", "starting_structure": "a calculated one, made by putting other elements into a structure from the Materials Project or the Crystallography Open Database and relaxing it with the learned potential PET-OMat"}, "values": {"band_gap_eV": 1.62, "gap_type": "direct", "valence_top_at": "Γ", "conduction_bottom_at": "Γ", "least_direct_gap_eV": 1.62, "band_gap_with_spin_orbit_eV": 1.37, "least_direct_gap_with_spin_orbit_eV": 1.37}, "ground_state": {"method": "r²SCAN+rVV10", "program": "dft", "energy_above_hull_meV_per_atom": 29, "band_gap_eV": 0.95, "band_gap_with_spin_orbit_eV": 0.73, "magnetic_order": "none"}, "run_times": {"this_property": ["HSE06 single point with band energies (9 atoms, 75 k-points, bands at 3 k-points): 24 s on 16 vCPUs (Intel Xeon).", "HSE06 single point (9 atoms, 16 k-points): 14 s on 16 vCPUs (Intel Xeon).", "HSE06+SOC single point (9 atoms, 16 k-points): 50 s on 16 vCPUs (Intel Xeon).", "Together these used 23 vCPU-minutes."]}}